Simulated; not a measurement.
{"formula": "RbYMgTe3", "space_group": "Cmcm", "property": "relaxed structure and formation energy", "method": {"name": "r²SCAN+rVV10", "program": "dft"}, "notes": ["A learned potential took the relaxation's first steps, and DFT finished it. No distortion of lower symmetry was looked for, except any that an order of spins or orbitals brings, so the crystal may be unstable against one.", "The values with spin–orbit coupling rest on a further run, with no atom moved. All the others leave it out.", "The hull is built from a list of measured and predicted phases of these elements, in the same method. Most of those were relaxed by a learned potential and then loosely by DFT, which in a few left the potential's cell as it was.", "In our tests the cohesive energies of 22 transition metals missed by 0.4 eV per atom on average, and a compound carries its elements' errors in proportion.", "A label such as Te1 counts that element's sites, in the structure's order.", "The formation energy is relative to bcc Rb, hcp Y (ferromagnetic in r²SCAN+rVV10, unlike the real metal; the moments lower that metal by about 40 meV per Y atom), hcp Mg and trigonal Te.", "Our list of phases has no other structure of this formula, so none was compared.", "The gap in r²SCAN+rVV10 is typically 20 to 30% too narrow, by our tests.", "With spin–orbit coupling a gap in r²SCAN+rVV10 is usually too narrow, so it needn't be nearer the real one than the gap without."], "values": {"formation_energy_eV_per_atom": -1.441, "energy_above_hull_meV_per_atom": 9, "cohesive_energy_eV_per_atom": 3.86, "band_gap_eV": 2.0, "gap_is_direct": false, "least_direct_gap_eV": 2.1, "density_g_per_cm3": 4.56, "volume_Å3_per_atom": 35.26, "magnetic_order": "none", "formation_energy_with_spin_orbit_eV_per_atom": -1.432, "band_gap_with_spin_orbit_eV": 1.77, "least_direct_gap_with_spin_orbit_eV": 1.87, "dimensions_of_bonding": 3, "is_polar": false, "nearest_neighbours_Å": {"Mg–Te": 2.75, "Y–Te": 3.11, "Rb–Te": 3.65}, "neighbours": {"Rb": "8 Te (2 at 3.65, 4 at 3.79 and 2 at 4.04 Å)", "Y": "6 Te (4 at 3.11 and 2 at 3.14 Å) [YTe₆ octahedron]", "Mg": "4 Te (2 at 2.75 and 2 at 2.80 Å) [MgTe₄ tetrahedron, angles 107 to 116°]", "Te1": "2 Mg at 2.80 Å (107° apart), 2 Y at 3.14 Å and 2 Rb at 3.65 Å", "Te2": "1 Mg at 2.75 Å, 2 Y at 3.11 Å and 3 Rb (2 at 3.79 and 1 at 4.04 Å)"}, "shortest_distances_of_other_pairs_Å": {"Y–Mg": 3.75}, "lowest_mixture_of_other_formulas": [{"formula": "RbYTe2", "space_group": "R-3m", "share_of_atoms": 0.667, "formation_energy_eV_per_atom": -1.66, "structure_is_by_analogy": true}, {"formula": "MgTe", "space_group": "P6_3mc", "share_of_atoms": 0.333, "formation_energy_eV_per_atom": -1.029, "structure_is_from": "the Materials Project"}], "energy_above_that_mixture_meV_per_atom": 9}, "structure": {"cell": {"a": 4.492, "b": 15.985, "c": 11.787}, "sites": [["Rb", "4c", 0, 0.2526, 0.25], ["Y", "4a", 0, 0, 0], ["Mg", "4c", 0, 0.5376, 0.25], ["Te", "4c", 0, 0.933, 0.25], ["Te", "8f", 0, 0.3713, 0.5525]], "relaxed_in": "r²SCAN+rVV10", "before_relaxation": {"source": "a calculated one from the Alexandria database", "space_group": "Cmcm", "cell": {"a": 4.529, "b": 16.643, "c": 11.874}, "sites": [["Rb", "4c", 0, 0.2498, 0.25], ["Y", "4a", 0, 0, 0], ["Mg", "4c", 0, 0.5325, 0.25], ["Te", "4c", 0, 0.9313, 0.25], ["Te", "8f", 0, 0.3769, 0.5542]]}}, "notes_on_the_results": {"notes": ["Through its 6 Te, Y shares edges with 2 Y and 4 Mg, and corners with 2 Y (Y–Te–Y 140°). Through its 4 Te, Mg shares edges with 4 Y, and corners with 2 Mg (Mg–Te–Mg 107°). That count leaves out Rb.", "No moments survive from a start with parallel spins.", "The band gap is indirect, from Γ to the zone-boundary point k = (0, 1, 0). The least direct gap lies at the zone-boundary point k = (0, 1, 0). Here k is in the reciprocal axes of the conventional cell."], "on_the_method": {"known_error": "On compounds with a large volume per atom in our tests, it missed measured formation enthalpies by 0.06 eV per atom and volumes by 1.7% on average. Its competing phases and elements may have used any of our builds. Put on one zero, their energies agreed within 0.13 meV per atom in nine of ten, but about one magnetic run in fifty ended in another state."}}, "run_times": {"relaxation_and_ground_state": ["The learned potential PET-MAD, first guess at the structure, which DFT may not use (12 atoms): 11 s on 4 vCPUs (AMD EPYC).", "r²SCAN+rVV10 single point, 2 runs (12 atoms): 12 s (20 k-points) and 35 s (24 k-points, spin-polarised) on 4 vCPUs (Intel Xeon).", "r²SCAN+rVV10 relaxation (12 atoms, 24 k-points, 6 steps): 30 s on 4 vCPUs (Intel Xeon).", "r²SCAN+rVV10 relaxation (12 atoms, 120 k-points, 2 steps): 13 s on 16 vCPUs (Intel Xeon).", "r²SCAN+rVV10 single point with band energies (12 atoms, 24 k-points, bands at 49 k-points): 12 s on 16 vCPUs (Intel Xeon).", "r²SCAN+rVV10 single point with band energies (12 atoms, 24 k-points, bands at 8 k-points): 33 s on 4 vCPUs (Intel Xeon).", "r²SCAN+rVV10+SOC single point with band energies, 2 runs (12 atoms, 20 k-points): 20 s (bands at 9 k-points) and 23 s (with a search for the band edges over many further k-points) on 16 vCPUs (Intel Xeon).", "Together these used 26 vCPU-minutes."]}}